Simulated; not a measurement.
{"formula": "C16H16BrNO4", "space_group": "Cc", "property": "relaxed structure and formation energy", "method": {"name": "r²SCAN+rVV10", "program": "dft", "known_error": "On molecular and organic crystals with hydrogen in our tests, none with a Hubbard U, it put 14 formation energies 0.1 eV per atom below their measured enthalpies, and made volumes 5% too small, on average. Its competing phases and elements may have used any of our builds. Put on one zero, their energies agreed within 0.13 meV per atom in nine of ten, but about one magnetic run in fifty ended in another state."}, "notes": ["The hull is built from a list of measured and predicted phases of these elements, in the same method. Most of those were relaxed by a learned potential and then loosely by DFT, which in a few left the potential's cell as it was.", "The formation energy leaves out zero-point energy, which matters with so much hydrogen, and in our tests those of compounds rich in N–H bonds lay 0.06 to 0.19 eV per atom below their measured enthalpies.", "The cohesive energy is relative to free atoms, and not to free molecules.", "An organic compound can lie far above the hull and still keep, since its bonds change only over high barriers.", "The groups are judged by their atoms' distances, and leave out bonds to metals.", "A label such as C1 counts that element's sites, in the structure's order.", "The formation energy is relative to graphite, H₂ molecules, O₂ molecules, N₂ molecules and solid Br₂.", "Our list of phases has no other structure of this formula, so none was compared.", "In a crystal of molecules, the gap in r²SCAN+rVV10 was typically 35 to 45% narrower than by G₀W₀ in our tests."], "values": {"formation_energy_eV_per_atom": -0.199, "energy_above_hull_meV_per_atom": 267, "cohesive_energy_eV_per_atom": 4.89, "band_gap_eV": 3.16, "gap_is_direct": false, "least_direct_gap_eV": 3.19, "density_g_per_cm3": 1.59, "volume_Å3_per_atom": 10.09, "magnetic_order": "none", "covalent_groups_of_non_metals_per_formula_unit": {"C16H16BrNO4": 1}, "dimensions_of_bonding": 0, "is_polar": true, "nearest_neighbours_Å": {"H–N": 1.02, "C–H": 1.08, "C–O": 1.24, "C–C": 1.39, "C–Br": 1.9}, "neighbours": {"C1, C4 and C5": "3 H at 1.09 Å and 1 O at 1.43 to 1.44 Å", "C2, C3, C6, C7, C9 and C15": "1 H at 1.08 Å and 2 C at 1.39 to 1.40 Å (C–C–C 119 to 121°)", "C8, C10 and C14": "1 O at 1.35 to 1.36 Å and 2 C at 1.39 to 1.40 Å", "C11": "2 C at 1.39 Å (121° apart) and 1 Br at 1.90 Å", "C12": "2 C at 1.40 Å and 1 N at 1.41 Å", "C13": "3 C (1 at 1.39, 1 at 1.40 and 1 at 1.49 Å)", "C16": "1 O at 1.24 Å, 1 N at 1.36 Å and 1 C at 1.49 Å", "H1, H2, H3, H4, H5, H6, H7, H8, H9, H10, H11, H12, H14, H15 and H16": "1 C at 1.08 to 1.09 Å", "H13": "1 N at 1.02 Å, facing 1 O at 1.89 Å (N–H···O 158°)", "O1": "1 C at 1.24 Å", "O2, O3 and O4": "2 C at 1.35 to 1.44 Å (113 to 117° apart)", "N": "1 H at 1.02 Å and 2 C at 1.36 and 1.41 Å (C–N–C 126°)", "Br": "1 C at 1.90 Å"}, "lowest_mixture_of_other_formulas": [{"formula": "C", "share_of_atoms": 0.395}, {"formula": "H2O", "space_group": "R-3", "share_of_atoms": 0.316, "formation_energy_eV_per_atom": -1.067, "structure_is_from": "the Materials Project"}, {"formula": "NH4Br", "space_group": "P-43m", "share_of_atoms": 0.158, "formation_energy_eV_per_atom": -0.6, "structure_is_from": "the Materials Project"}, {"formula": "CH4", "space_group": "I-43m", "share_of_atoms": 0.132, "formation_energy_eV_per_atom": -0.258, "structure_is_from": "the Materials Project"}], "energy_above_that_mixture_meV_per_atom": 267}, "structure": {"cell": {"a": 9.081, "b": 25.644, "c": 7.041, "beta": 110.74}, "sites": [["C", "4a", 0, 0.0479, 0], ["C", "4a", 0.0185, 0.3927, 0.2459], ["C", "4a", 0.0244, 0.3491, 0.131], ["C", "4a", 0.1987, 0.4525, 0.8529], ["C", "4a", 0.2322, 0.2815, 0.6442], ["C", "4a", 0.2421, 0.0964, 0.5469], ["C", "4a", 0.2476, 0.1405, 0.4358], ["C", "4a", 0.3453, 0.3344, 0.9333], ["C", "4a", 0.3771, 0.2916, 0.0636], ["C", "4a", 0.3704, 0.385, 0.013], ["C", "4a", 0.3774, 0.0807, 0.7035], ["C", "4a", 0.3881, 0.1682, 0.477], ["C", "4a", 0.4355, 0.2999, 0.273], ["C", "4a", 0.4265, 0.3929, 0.2237], ["C", "4a", 0.461, 0.3502, 0.3536], ["C", "4a", 0.4728, 0.2563, 0.4215], ["H", "4a", 0.0002, 0.0059, 0.0186], ["H", "4a", 0.1237, 0.4052, 0.3683], ["H", "4a", 0.1343, 0.3287, 0.1616], ["H", "4a", 0.1196, 0.0631, 0.07], ["H", "4a", 0.1395, 0.2686, 0.698], ["H", "4a", 0.1, 0.4267, 0.7751], ["H", "4a", 0.1414, 0.1545, 0.3187], ["H", "4a", 0.1332, 0.0749, 0.5136], ["H", "4a", 0.1838, 0.2867, 0.4803], ["H", "4a", 0.1921, 0.465, 0.9977], ["H", "4a", 0.1959, 0.4863, 0.7585], ["H", "4a", 0.3263, 0.2526, 0.6838], ["H", "4a", 0.2822, 0.2173, 0.2369], ["H", "4a", 0.3588, 0.2524, 0.0033], ["H", "4a", 0.4227, 0.4343, 0.5707], ["H", "4a", 0.5032, 0.355, 0.5162], ["O", "4a", 0.0743, 0.2393, 0.0925], ["O", "4a", 0.2903, 0.3313, 0.7281], ["O", "4a", 0.3454, 0.4264, 0.8839], ["O", "4a", 0.4426, 0.4431, 0.2854], ["N", "4a", 0.3845, 0.2124, 0.3577], ["Br", "4a", 0.3653, 0.0228, 0.8657]], "relaxed_in": "r²SCAN+rVV10", "before_relaxation": {"source": "a measured one from the Crystallography Open Database", "space_group": "Cc", "cell": {"a": 9.586, "b": 26.01, "c": 7.139, "beta": 112.04}, "sites": [["C", "4a", 0, 0.0497, 0], ["C", "4a", 0.0011, 0.3948, 0.2123], ["C", "4a", 0.0019, 0.3507, 0.1008], ["C", "4a", 0.1998, 0.4482, 0.824], ["C", "4a", 0.2083, 0.2869, 0.6416], ["C", "4a", 0.2342, 0.1014, 0.5578], ["C", "4a", 0.2339, 0.1462, 0.4492], ["C", "4a", 0.334, 0.3349, 0.9388], ["C", "4a", 0.3609, 0.2924, 0.0674], ["C", "4a", 0.3615, 0.3838, 0.017], ["C", "4a", 0.3654, 0.0827, 0.6907], ["C", "4a", 0.3657, 0.1699, 0.4709], ["C", "4a", 0.4158, 0.3004, 0.2732], ["C", "4a", 0.4175, 0.3916, 0.2284], ["C", "4a", 0.4455, 0.3494, 0.3537], ["C", "4a", 0.4519, 0.2554, 0.4166], ["H", "4a", 0.0079, 0.0134, 0.0248], ["H", "4a", 0.0911, 0.4088, 0.3001], ["H", "4a", 0.0924, 0.3352, 0.1133], ["H", "4a", 0.0983, 0.065, 0.0553], ["H", "4a", 0.1211, 0.2822, 0.6751], ["H", "4a", 0.1258, 0.4234, 0.749], ["H", "4a", 0.1432, 0.1598, 0.3617], ["H", "4a", 0.1443, 0.0846, 0.5386], ["H", "4a", 0.178, 0.2896, 0.4976], ["H", "4a", 0.1779, 0.4598, 0.9376], ["H", "4a", 0.1978, 0.4769, 0.7384], ["H", "4a", 0.2749, 0.2582, 0.6898], ["H", "4a", 0.2896, 0.216, 0.237], ["H", "4a", 0.3422, 0.2593, 0.0149], ["H", "4a", 0.4369, 0.4353, 0.5628], ["H", "4a", 0.4847, 0.3539, 0.4931], ["O", "4a", 0.0564, 0.242, 0.0838], ["O", "4a", 0.2813, 0.3312, 0.7307], ["O", "4a", 0.3434, 0.4254, 0.8928], ["O", "4a", 0.436, 0.4411, 0.2879], ["N", "4a", 0.3589, 0.2147, 0.3558], ["Br", "4a", 0.3644, 0.0241, 0.8482]]}}, "measured": ["Measured at an unlisted temperature: a = 9.586 Å, b = 26.010 Å, c = 7.139 Å and β = 112.04° (Gu and Qiao, Acta Crystallographica E, 2012; COD 2235124). The relaxed volume is 7.1% smaller. In the measured cell, the relaxed fractional coordinates put every atom but H within 0.29 Å of its measured place, and every H within 0.47 Å. A measured place of H is often rough, above all where it was found with X-rays, which hardly see H and put it too near the atom that it is bonded to."], "notes_on_the_results": {"notes": ["DFT reaches this structure both by itself and after a learned potential has taken the relaxation's first steps. No distortion of lower symmetry was looked for, except any that an order of spins or orbitals brings, so the crystal may be unstable against one.", "Its volume ends 7% smaller than in the measured structure from which it began. The calculation leaves out thermal and zero-point expansion.", "The strongest bonds, judged by their lengths, form separate C₁₆H₁₆O₄NBr groups, and the shortest contact between those is H–O at 1.89 Å. Between atoms other than H it is O–N at 2.86 Å.", "No moments survive from a start with parallel spins.", "The band gap is indirect, from a point near k = (0.5, 1, −0.27) to a point near k = (0.1, 1, −0.35). The least direct gap lies at a point near k = (0.46, 1, −0.4). Here k is in the reciprocal axes of the conventional cell."]}, "run_times": {"relaxation_and_ground_state": ["The learned potential PET-MAD, first guess at the structure, which DFT may not use (76 atoms): 49 s on 4 vCPUs (AMD EPYC).", "r²SCAN+rVV10 single point, 2 runs (76 atoms, 12 k-points, spin-polarised): 18 to 28 s each on 16 vCPUs.", "r²SCAN+rVV10 relaxation, 5 runs (76 atoms): from 16 s (15 k-points, 2 steps) to 55 s (9 k-points, 11 steps) on 16 vCPUs, summing to 2.7 min.", "r²SCAN+rVV10 single point with band energies, 2 runs (76 atoms, 15 k-points, bands at 58 k-points): 68 to 79 s each on 16 vCPUs (Intel Xeon).", "Together these used 98 vCPU-minutes."]}}